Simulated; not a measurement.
{"formula": "Sc4Ni3Ru", "space_group": "P4/mmm", "property": "electric field gradients and quadrupole couplings", "method": {"name": "r²SCAN", "program": "our DFT code", "known_error": "In our tests on 74 crystals, 83 quadrupole couplings of various elements lay typically 10% from the measured ones, and within 25% four times in five, though small ones can be far off."}, "notes": ["The gradients are for atoms at rest. Vzz is the tensor's principal value of largest size. A coupling is the size of eQVzz/h, for the isotope's tabulated quadrupole moment Q (Stone, IAEA, INDC(NDS)-0833, 2021). A site's number counts its element's sites in the structure's order."], "caution": "Some of these results are doubtful; see the notes after them.", "values": {"sites": {"Sc1": {"Vzz_1e21_V_per_m2": 0.78, "asymmetry": 0.0, "Vzz_axis": "along c", "isotope": "45Sc", "quadrupole_coupling_size_MHz": 4.14, "highest_NQR_line_MHz": 0.887}, "Sc2": {"Vzz_1e21_V_per_m2": 0.59, "asymmetry": 0.0, "Vzz_axis": "along c", "isotope": "45Sc", "quadrupole_coupling_size_MHz": 3.16, "highest_NQR_line_MHz": 0.677}, "Ni1": {"Vzz_1e21_V_per_m2": null}, "Ni2": {"Vzz_1e21_V_per_m2": -0.82, "asymmetry": 0.0, "isotope": "61Ni", "quadrupole_coupling_size_MHz": 3.22, "highest_NQR_line_MHz": 1.61}, "Ru": {"Vzz_1e21_V_per_m2": 4.93, "asymmetry": 0.0, "isotope": "101Ru", "quadrupole_coupling_size_MHz": 54.8, "highest_NQR_line_MHz": 16.4}}}, "structure": {"cell": {"a": 3.178, "c": 12.494}, "sites": [["Sc", "2g", 0, 0, 0.1241], ["Sc", "2g", 0, 0, 0.3753], ["Ni", "1c", 0.5, 0.5, 0], ["Ni", "2h", 0.5, 0.5, 0.2463], ["Ru", "1d", 0.5, 0.5, 0.5]], "relaxed_in": "r²SCAN", "starting_structure": "a calculated one from the Alexandria database"}, "ground_state": {"method": "r²SCAN", "program": "our DFT code", "energy_above_hull_meV_per_atom": 6, "magnetic_order": "none"}, "notes_on_the_results": {"notes": ["In 10²¹ V/m², Vzz comes out as +0.1 (asymmetry 0.00) at Ni1. That isn't given as a value, since it changes much with the k-points.", "The gradient at Ni2 is less sure than the known error says. In our repeats of gradients over 0.3 × 10²¹ V/m² that passed our other checks, our DFT code's and VASP's sizes differed by over a quarter at 17 of 48 sites of Ni and 12 of 44 of Ir, against 4% of all others.", "At Ni2 and Ru, a coarser mesh of k-points may change the gradient by up to a quarter, or by 0.04 × 10²¹ V/m² where it is small."]}, "run_times": {"this_property": ["Our DFT code, r²SCAN single point with electric field gradients (8 atoms, 3,240 k-points): 17 s on 16 vCPUs (AMD EPYC).", "Our DFT code, r²SCAN single point with electric field gradients (8 atoms, 1,452 k-points): 27 s on 4 vCPUs (AMD EPYC).", "Together these used 6.3 vCPU-minutes."]}}